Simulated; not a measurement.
{"defect": "a vacancy of As", "passivant": "F", "place": "4.9 Å into the In₀.₅Ga₀.₅As from interface 1, the upper cation-terminated (001) face of In₀.₅Ga₀.₅As under Al₂O₃", "stack": "Al₂O₃ on cation-terminated In₀.₅Ga₀.₅As(001)", "series": ["the passivants of one As vacancy (at As75, a vacancy of As) in a stack of Al₂O₃ on cation-terminated In₀.₅Ga₀.₅As(001), by the passivant", "F at the As vacancy of In₀.₅Ga₀.₅As in a stack of Al₂O₃ on cation-terminated In₀.₅Ga₀.₅As(001), by its depth at interface 1, the upper cation-terminated (001) face of In₀.₅Ga₀.₅As under Al₂O₃"], "model": "The clean cell has 262 atoms and is 11.8 × 11.7 Å in the plane. It repeats 19 Å of In₀.₅Ga₀.₅As and 13 Å of amorphous Al₂O₃, with no vacuum. The cell is a periodic stack of 19 Å of In₀.₅Ga₀.₅As(001), at its own r²SCAN lattice in the plane, and 13 Å of amorphous Al₂O₃, of about 3.2 g/cm³. The alloy is ordered, with In and Ga in alternate planes that are normal to the interface. The channel's two faces have 19 In–O, 14 Ga–O and 2 Ga–H bonds. The film has just enough oxygen to close every shell. The learned potentials NEP89 and PET-MAD melted the film and cooled it over about 140 ps, with restraints that kept the faces' chosen bonds, the layers and a small dipole, and kept it from crystallising. It was chosen from several such quenches for a clean gap and a weak field in the channel, in r²SCAN. r²SCAN made and undid 12 defects in it, to let it settle, and relaxed its atoms and its period. A real interface has many local structures, and this is only one model. The disorder of so small a cell leaves a built-in field of about 0.5 V/nm in the film, in HSE06, which shifts its levels with depth.", "method": "Plane-wave PAW DFT in our DFT code, with waves that fade out about a cutoff of 510 eV and end at 561, the one k-point (¼, ¼, ¼) and 0.01 eV of Gaussian smearing. The meta-GGA r²SCAN and the screened hybrid HSE06 each relaxed all the atoms, at a fixed lattice. The learned potential PET-MAD, which knows no charge, relaxed 70 starts of the bare defect and 42 with the passivant, and proposed their forms. Rough neutral single points, and then the relaxed states' orbitals, suggested which charges could be stable with the Fermi level between about -0.3 and 1.1 eV on HSE06's scale below. No charge past ±4 was tried, nor past ±2 in a cell that differs from the clean one only by an O atom or an added H. r²SCAN relaxed the likeliest forms, and any that were built by rule, with the charge +3, +2, +1, 0, −1, −2, −3 or −4 when bare and +2, +1 or 0 with the passivant. In each charge that the bare defect or the passivated one held, it also relaxed any new form among the lowest two that another learned potential found from those forms and 32 or more distortions. For the bare and the passivated defect that search had two rounds, whose starts and forms are counted together, repeats included. The second had more and other distortions, and handed up to twice as many forms to r²SCAN. HSE06 relaxed the lowest of them, and further starts. Each charge's lowest state was then solved again with a free spin and a search for lower electronic states. A charge counts only if it stays at the defect, and its periodic images are removed by this study's own solution of Komsa and Pasquarello's model for layered dielectrics. The single points are only of the charges that HSE06 holds. So small a cell can't show a shallow level. A layer's band edges are calculated apart, in the same functional on a k-mesh, and lined up by the potential at its inner atoms. They are the bulk material's, and lack a thin layer's confinement, though a monolayer's are those of the lone sheet. A crystal's have r²SCAN's shift from spin–orbit coupling, which nothing else has, and a glass's lie in the tails of its bands. No energy has vibrations or temperature.", "known_errors": "Against 10 measured activation energies of H₂'s reaction with dangling bonds and of the H's loss, with zero-point terms, HSE06 was 0.35 eV off on average (16% of their size). That missed our marks, but beat predicting no change between like cases. The others' mean misses were: HISS 0.36 eV (17%), r²SCAN 0.39 eV (18%). At the Si and Ge of a channel, its barriers counted from H₂ in the gas were on average 0.33 eV too low (21%), and its energies to free an H atom 0.48 eV too high (18%). Some of the measured barriers count from H₂ dissolved in the oxide, which could move that first error by 0.1 eV (6%) either way. Those are all in Si, SiGe, SiC or SiO₂, and no other material's, passivant's or step's energy was checked. r²SCAN's anharmonic X–H stretches were on average 2.6% from 12 measured ones, some of them on free surfaces. That failed our check, as it did no better between like cases than predicting no change. Against 10 measured levels of dangling bonds at Si and SiC under SiO₂, HSE06 was 0.58 eV off on average (28% of the gap). That failed our check, as it did no better between like cases than predicting no change. On Si its +1/0 levels were on average 0.31 eV too low (28%), and its 0/−1 levels 0.13 eV too high (12%). On SiC those of a C adatom over a second-layer C, which may not be the measured centre, were 2.01 eV too high (62%). Against 46 measured levels of main-group defects in bulk crystals, placed in the middle of such stacks' channels, HSE06 gave a value for 43, and was 0.13 eV off on average (7% of the gap). That missed our marks, but beat predicting no change between like cases. Against 24 measured levels of transition metals placed likewise, HSE06 was 0.18 eV off on average (13% of the gap). That passed our check. Against 9 measured levels in insulators, which are less surely assigned, HSE06 gave a value for 7, and was 0.54 eV off on average (8% of the insulator's calculated gap), mostly too low. That missed our marks, but beat predicting no change between like cases. Against 36 measured valence offsets at insulators, HSE06 was 0.73 eV off on average (36% of their size), mostly too low. That missed our marks, but beat predicting no change between like cases. HSE06's isotropic hyperfine couplings were a median of 22% from 9 measured ones. That missed our marks, but beat predicting no change between like cases. This stack's HSE06 barrier for holes from In₀.₅Ga₀.₅As into amorphous Al₂O₃, as a mean over its interfaces, is 0.50 eV (19%) under one laboratory's measurement. This stack's HSE06 barrier for electrons from the valence edge of In₀.₅Ga₀.₅As into amorphous Al₂O₃, as a mean over its interfaces, is 0.08 eV (2%) under the median of 2 laboratories' measurements. A 4×4 k-mesh moved r²SCAN's formation energies of seven defects by up to 0.03 eV (about 1%) in a stack on Si that is 12 Å wide, and a Si vacancy's by 0.18 eV (about 5%) in one of 11 Å. The search for forms had one round unless the method says two, and it can miss a lower one, above all in a glass. After one round, a harder search put some charge over 0.1 eV lower in r²SCAN in 18 of 70 random defects, by 0.55 eV on average (19% of those formation energies) and up to 1.3. After two, a third round did so in 8 of 50 others, by 0.47 eV on average (23% of those formation energies) and up to 1.0. A state with fewer than two unpaired electrons had our DFT code's light search for lower electronic states, and its standard one lowered none of 180 such states. In 139 defects, VASP's r²SCAN levels on the same structures differed by 0.02 eV on average (0.8% of the first layer's HSE06 gap). In 73 cases drawn at random, a wider search from another seed found a passivated form over 0.1 eV lower in r²SCAN for 21, by up to 3.44 eV (74% of its binding energy). In 69 cases, VASP's r²SCAN binding energy on the same structures differed by 0.03 eV on average (0.5%).", "notes": ["The lone interstitial: In HSE06's charge +1 it brings the new bonds As57–F263 and Ga66–F263. In HSE06's charge −1 it brings the new bond Ga66–F263.", "At a level outside the gap of In₀.₅Ga₀.₅As, one of the two charges would in time give its carrier to those bands. It stays at the defect here, since this thin cell's gap is wider or its own atoms hold it.", "Bare: In HSE06's charge −3 a neighbouring In has moved into the vacant site and left its own, which makes another defect. So a level between such a charge and another joins two different defects.", "Bare: In HSE06 these atoms have left their sites in the clean stack, by up to 1.5 Å: in charge −2, In67. The energies and levels of such a charge include that rearrangement.", "Bare: In charge 0 and −3 the atoms ended in different forms in HSE06 and r²SCAN, so part of their difference is one of structure.", "Bare: In HSE06's charge +1 and 0 the stack has rebonded well beyond the defect, and an atom over 5 Å away has moved by over 1 Å. Its energy and levels include that rearrangement.", "With the passivant: In charge +1 the atoms ended in different forms in HSE06 and r²SCAN, so part of their difference is one of structure.", "With the passivant: In HSE06's charge +2 and +1 the stack has rebonded well beyond the defect, and an atom over 5 Å away has moved by over 1 Å. Its energy and levels include that rearrangement.", "Bare: In a separate study of the same states, a cell of twice the area moved HSE06's level +3/+1 by +0.12 eV (24% of the gap), +2/+1 by +0.20 eV (38% of the gap), −1/−2 by -0.12 eV (23% of the gap), −1/−3 by -0.12 eV (22% of the gap) and −2/−3 by -0.11 eV (21% of the gap). So the levels aren't converged to better than that."], "conventions": "Edges, levels and orbitals count from each functional's own valence edge of In₀.₅Ga₀.₅As, where that layer comes nearest to the bare defect, though a lone interstitial inside that layer counts from the edge at its own place. A built-in field makes that edge vary with depth, which moves any energy that changes the charge. A binding energy is what it takes to remove the passivant, and a reaction energy is negative where passivation gives energy off. An energy at an edge or at mid-gap has the Fermi level there in In₀.₅Ga₀.₅As, and each defect in its lowest held charge. Atoms keep their numbers in the clean stack, added ones follow those, and z runs across the layers. Each near atom is at its periodic image nearest the defect, so a bond may cross the cell's edge. An IAO charge is an atom's charge in our DFT code's intrinsic atomic orbitals.", "band_edges_eV": {"HSE06": {"In₀.₅Ga₀.₅As": {"valence": 0.0, "conduction": 0.52}, "amorphous Al₂O₃": {"valence": -2.39, "conduction": 3.05}}, "HISS": {"In₀.₅Ga₀.₅As": {"valence": 0.0, "conduction": 0.84}, "amorphous Al₂O₃": {"valence": -2.9, "conduction": 3.61}}, "TASK": {"In₀.₅Ga₀.₅As": {"valence": 0.0, "conduction": 0.83}, "amorphous Al₂O₃": {"valence": -1.93, "conduction": 4.19}}, "r²SCAN": {"In₀.₅Ga₀.₅As": {"valence": 0.0, "conduction": 0.19}, "amorphous Al₂O₃": {"valence": -1.77, "conduction": 2.6}}, "G₀W₀ from HSE06, in the bulk crystal, on HSE06's scale, with no like correction to the defect's levels": {"known_error": "G₀W₀'s edges aren't shown to be better than the hybrids'. It has no vertex terms or vibrations, its gap of Si is 1.41 eV, or 26% over the 1.12 measured at room temperature, and a start from r²SCAN made seven crystals' gaps 6 to 15% narrower.", "In₀.₅Ga₀.₅As": {"valence": -0.53, "conduction": 0.14}}}, "binding_energy_eV": {"against a free F atom": {"with both in charge +2": {"HSE06": 5.56, "HISS": 5.74, "r²SCAN": 5.71}, "with both in charge +1": {"HSE06": 4.3, "HISS": 4.47, "r²SCAN": 4.59}, "with both in charge 0": {"HSE06": 4.99, "HISS": 5.07, "r²SCAN": 5.21}, "at the valence edge": {"HSE06": 5.0, "HISS": 5.34, "r²SCAN": 4.99}, "at mid-gap": {"HSE06": 4.74, "HISS": 4.92, "r²SCAN": 4.89}, "at the conduction edge": {"HSE06": 4.67, "HISS": 4.83, "r²SCAN": 4.86}}, "against interstitial F, as found at one place 6.6 Å into the In₀.₅Ga₀.₅As": {"at the conduction edge, where HSE06 gives that the charge −1": {"HSE06": 1.69, "r²SCAN": 1.62}}}, "reaction_energy_at_mid-gap_eV": {"exchanging atoms with F₂ molecules": {"HSE06": -3.96, "HISS": -4.27, "r²SCAN": -4.04}}, "effect on the gap of In₀.₅Ga₀.₅As": {"bare, it has the charge +1 across the gap, as a fixed charge or an ionised donor; with the passivant, it has a deep level in the gap": ["HSE06", "HISS", "r²SCAN"], "bare, it has a deep level in the gap; with the passivant, it has a deep level in the gap": ["TASK"]}, "lowest_held_charges_as_the_Fermi_level_rises_through_that_gap": {"bare": {"HSE06": ["+1"], "HISS": ["+1"], "TASK": ["+1", "−1"], "r²SCAN": ["+1"]}, "passivated": {"HSE06": ["+2", "0"], "HISS": ["+2", "0"], "TASK": ["+2", "0"], "r²SCAN": ["+2", "0"]}}, "charge_transition_levels_eV": {"bare": {"+3/+2, which are never the lowest together in HSE06": {"HSE06": 0.03, "HISS": 0.2, "TASK": -0.37}, "+1/0, which are never the lowest together in HSE06": {"HSE06": 0.84, "HISS": 1.07, "TASK": 0.68, "r²SCAN": 0.55}, "+1/−1": {"HSE06": 0.77, "HISS": 1.04, "r²SCAN": 0.5}, "0/−1, which are never the lowest together in HSE06": {"HSE06": 0.7, "TASK": 0.45, "r²SCAN": 0.46}}, "passivated": {"+2/+1, which are never the lowest together in HSE06": {"r²SCAN": 0.4}, "+1/0, which are never the lowest together in HSE06": {"r²SCAN": -0.08}}}, "agreement_of_the_functionals": {"spread_of_the_binding_energy_at_mid-gap": "0.18 eV, or 4% of HSE06's binding energy", "all_give_the_reaction_with_the_elements_one_sign": true}, "bare_at_mid-gap_in_HSE06": [{"charge": "+1", "net_spin_moment_mu_B": 0, "atoms": [{"atom": "Ga84", "bonds_angstrom": {"As74": 2.373, "As89": 2.397, "As92": 2.418}, "bond_angles_degrees": [109.4, 118.1, 126.1], "iao_charge": 0.2, "iao_charge_in_the_clean_stack": 0.11}, {"atom": "Ga68", "bonds_angstrom": {"As76": 2.394, "As60": 2.396, "As59": 2.399}, "bond_angles_degrees": [115.5, 118.1, 122.1], "iao_charge": 0.24, "iao_charge_in_the_clean_stack": 0.1}, {"atom": "In67", "bonds_angstrom": {"As78": 2.689, "As64": 2.708, "As57": 2.769, "In83": 3.06}, "bond_angles_degrees": [96.0, 96.5, 97.5, 97.9, 100.8, 156.1], "iao_charge": 0.1, "iao_charge_in_the_clean_stack": 0.24}, {"atom": "In83", "bonds_angstrom": {"As96": 2.65, "As80": 2.651, "As91": 2.753, "In67": 3.06}, "bond_angles_degrees": [94.3, 99.2, 104.5, 105.8, 115.5, 137.1], "iao_charge": 0.16, "iao_charge_in_the_clean_stack": 0.27}, {"atom": "As96", "bonds_angstrom": {"Ga104": 2.458, "Ga88": 2.468, "In83": 2.65}, "bond_angles_degrees": [92.7, 100.7, 102.6], "iao_charge": -0.22, "iao_charge_in_the_clean_stack": -0.18}, {"atom": "In99", "bonds_angstrom": {"O105": 2.056, "O111": 2.087, "O137": 2.168, "As89": 2.488}, "bond_angles_degrees": [86.2, 86.9, 109.1, 114.8, 123.2, 124.8], "iao_charge": 1.0, "iao_charge_in_the_clean_stack": 0.95}, {"atom": "O184", "bonds_angstrom": {"Al202": 1.719, "Al143": 1.816, "Al207": 1.856}, "bond_angles_degrees": [87.6, 130.0, 134.9], "iao_charge": -0.91, "iao_charge_in_the_clean_stack": -0.9}, {"atom": "O112", "bonds_angstrom": {"Al180": 1.729, "Ga100": 1.789}, "bond_angles_degrees": [149.5], "iao_charge": -0.87, "iao_charge_in_the_clean_stack": -0.86}], "distances_across_the_defect_angstrom": {"In67–In83": 3.06, "Ga68–In67": 4.29, "Ga84–In67": 4.32, "Ga84–In83": 4.65, "Ga68–In83": 4.76, "Ga84–Ga68": 5.11}, "new_bonds_angstrom": {"In67–In83": 3.06, "In99–O137": 2.17, "Al143–O184": 1.82}, "broken_bonds_angstrom": {"As96–In99": 3.78, "In99–O184": 3.16, "O112–Al143": 2.82}, "largest_move_of_a_host_atom_angstrom": {"within 5 Å": 0.65, "beyond": 1.21}, "localised_orbitals": [{"eV": 1.27, "spin": "both", "filling": 0.0, "share_on_the_near_atoms": 0.45, "largest_shares": {"Ga68": 0.11, "In67": 0.06, "Ga84": 0.06, "In83": 0.04}}, {"eV": 1.44, "spin": "both", "filling": 0.0, "share_on_the_near_atoms": 0.49, "largest_shares": {"Ga68": 0.14, "In67": 0.08, "In83": 0.08, "As96": 0.04}}, {"eV": 1.6, "spin": "both", "filling": 0.0, "share_on_the_near_atoms": 0.42, "largest_shares": {"Ga84": 0.17, "As74": 0.03, "As92": 0.03, "In67": 0.03}}], "included_correction_for_periodic_images_eV": 0.01}], "passivated_in_HSE06": [{"charge": "+2", "net_spin_moment_mu_B": 0, "atoms": [{"atom": "F263", "bonds_angstrom": {"In67": 2.181, "In83": 2.224}, "bond_angles_degrees": [133.0], "iao_charge": -0.56}, {"atom": "As96", "bonds_angstrom": {"Ga104": 2.464, "Ga88": 2.471, "In83": 2.592}, "bond_angles_degrees": [93.7, 96.9, 100.5], "iao_charge": -0.21, "iao_charge_in_the_clean_stack": -0.18}, {"atom": "In99", "bonds_angstrom": {"O105": 2.062, "O111": 2.078, "O137": 2.152, "As89": 2.489}, "bond_angles_degrees": [87.3, 87.6, 109.3, 115.1, 123.2, 123.9], "iao_charge": 1.02, "iao_charge_in_the_clean_stack": 0.95}, {"atom": "O184", "bonds_angstrom": {"Al202": 1.721, "Al143": 1.809, "Al207": 1.858}, "bond_angles_degrees": [87.5, 129.6, 134.7], "iao_charge": -0.91, "iao_charge_in_the_clean_stack": -0.9}, {"atom": "O112", "bonds_angstrom": {"Al180": 1.724, "Ga100": 1.779}, "bond_angles_degrees": [151.8], "iao_charge": -0.87, "iao_charge_in_the_clean_stack": -0.86}, {"atom": "Al143", "bonds_angstrom": {"O162": 1.721, "O105": 1.738, "O238": 1.779, "O184": 1.809}, "bond_angles_degrees": [86.2, 92.6, 106.8, 112.6, 119.7, 130.0], "iao_charge": 1.34, "iao_charge_in_the_clean_stack": 1.33}], "new_bonds_angstrom": {"In67–F263": 2.18, "In83–F263": 2.22, "In99–O137": 2.15, "Al143–O184": 1.81}, "broken_bonds_angstrom": {"As96–In99": 3.81, "In99–O184": 3.16, "O112–Al143": 2.86}, "largest_move_of_a_host_atom_angstrom": {"within 5 Å": 0.7, "beyond": 1.22}, "included_correction_for_periodic_images_eV": 0.13, "near_atoms_angstrom": {"F263": [-1.55, -0.41, 0.79], "Ga68": [1.07, 1.37, -1.23], "In67": [-2.3, -1.83, -0.68], "As60": [2.21, -0.45, -2.28], "As76": [2.14, 2.49, 0.59], "In83": [-2.54, 0.92, 2.28], "Ga84": [1.32, -2.28, 2.41], "As59": [-0.62, 2.63, -2.37], "As57": [-0.58, -3.2, -2.12], "As74": [2.31, -3.43, 0.58], "Ga52": [0.76, -1.85, -3.74], "As91": [-0.71, 2.5, 3.39], "As92": [2.27, -0.45, 3.65], "In71": [3.89, -1.82, -0.77], "As64": [-3.78, -0.36, -2.23], "In87": [3.76, 1.11, 2.11], "In51": [-2.2, 1.06, -3.77], "Ga100": [0.59, 1.0, 4.77], "As89": [-0.26, -3.69, 3.51], "As96": [-3.71, -0.66, 3.97], "O105": [-0.75, -0.2, 5.44], "Ga88": [-5.1, -1.88, 2.33], "In99": [-0.61, -2.26, 5.51], "O112": [0.85, 2.04, 6.19], "Al143": [-1.33, 0.35, 6.98], "O137": [1.12, -2.01, 6.77], "Ga104": [-5.31, 1.06, 4.72], "O162": [-2.8, 1.24, 7.07], "O111": [-1.44, -3.4, 7.04], "Al180": [1.87, 2.8, 7.36], "O238": [0.06, 0.33, 8.1], "O184": [-2.19, -0.94, 7.91], "Al202": [-1.76, -2.49, 8.52], "Al207": [-3.2, 0.4, 8.7]}}, {"charge": "+1", "net_spin_moment_mu_B": 1, "atoms": [{"atom": "F263", "bonds_angstrom": {"In67": 2.162, "In83": 2.208}, "bond_angles_degrees": [136.2], "iao_charge": -0.55}, {"atom": "Ga84", "bonds_angstrom": {"As74": 2.458, "As89": 2.485, "As92": 2.503}, "bond_angles_degrees": [98.5, 105.9, 114.9], "iao_charge": 0.04, "iao_charge_in_the_clean_stack": 0.11}, {"atom": "As96", "bonds_angstrom": {"Ga104": 2.462, "Ga88": 2.474, "In83": 2.593}, "bond_angles_degrees": [93.7, 97.6, 100.2], "iao_charge": -0.22, "iao_charge_in_the_clean_stack": -0.18}, {"atom": "In99", "bonds_angstrom": {"O105": 2.063, "O111": 2.095, "O137": 2.173, "As89": 2.486}, "bond_angles_degrees": [85.6, 86.8, 111.3, 114.4, 121.6, 124.3], "iao_charge": 0.99, "iao_charge_in_the_clean_stack": 0.95}, {"atom": "O184", "bonds_angstrom": {"Al202": 1.718, "Al143": 1.818, "Al207": 1.85}, "bond_angles_degrees": [87.8, 130.4, 134.2], "iao_charge": -0.92, "iao_charge_in_the_clean_stack": -0.9}, {"atom": "O112", "bonds_angstrom": {"Al180": 1.724, "Ga100": 1.788}, "bond_angles_degrees": [148.5], "iao_charge": -0.87, "iao_charge_in_the_clean_stack": -0.86}, {"atom": "Al143", "bonds_angstrom": {"O162": 1.724, "O105": 1.732, "O238": 1.784, "O184": 1.818}, "bond_angles_degrees": [85.6, 91.8, 107.4, 112.7, 120.1, 129.4], "iao_charge": 1.34, "iao_charge_in_the_clean_stack": 1.33}], "new_bonds_angstrom": {"In67–F263": 2.16, "In83–F263": 2.21, "In99–O137": 2.17, "Al143–O184": 1.82}, "broken_bonds_angstrom": {"As96–In99": 3.8, "In99–O184": 3.2, "O112–Al143": 2.81}, "largest_move_of_a_host_atom_angstrom": {"within 5 Å": 0.58, "beyond": 1.22}, "hirshfeld_spins": {"Ga84": 0.42, "As74": 0.09, "As92": 0.07}, "hyperfine_couplings_MHz": [{"atom": "Ga84", "isotope": "Ga-69", "isotropic": 2236.0, "principal_values": [2155.2, 2159.1, 2393.9]}, {"atom": "In103", "isotope": "In-115", "isotropic": 420.0, "principal_values": [407.6, 408.1, 444.4]}, {"atom": "F263", "isotope": "F-19", "isotropic": 317.0, "principal_values": [298.8, 301.8, 350.4]}, {"atom": "As92", "isotope": "As-75", "isotropic": 173.2, "principal_values": [150.8, 157.3, 211.4]}], "localised_orbitals": [{"eV": 0.09, "spin": "up", "filling": 1.0, "share_on_the_near_atoms": 0.52, "largest_shares": {"Ga84": 0.33, "As74": 0.09, "As92": 0.07, "As89": 0.06}}, {"eV": 1.11, "spin": "down", "filling": 0.0, "share_on_the_near_atoms": 0.48, "largest_shares": {"Ga84": 0.23, "F263": 0.07, "As74": 0.05, "As92": 0.05}}], "included_correction_for_periodic_images_eV": 0.02}, {"charge": "0", "net_spin_moment_mu_B": 0, "atoms": [{"atom": "F263", "bonds_angstrom": {"Ga68": 1.844}, "iao_charge": -0.54}], "new_bonds_angstrom": {"In67–In83": 2.97, "Ga68–F263": 1.84}, "largest_move_of_a_host_atom_angstrom": {"within 5 Å": 0.62, "beyond": 0.23}, "included_correction_for_periodic_images_eV": 0.0}], "higher_forms_with_the_passivant": {"charge +2": {"r²SCAN": [{"eV_higher": 0.07, "net_spin_moment_mu_B": 0, "new_bonds_angstrom": {"In67–F263": 2.39, "Ga84–F263": 1.93, "In99–O137": 2.16, "Al143–O184": 1.82}, "broken_bonds_angstrom": {"As96–In99": 3.78, "In99–O184": 3.16, "O112–Al143": 2.77}}, {"eV_higher": 0.12, "net_spin_moment_mu_B": 0, "new_bonds_angstrom": {"In67–F263": 2.19, "In83–F263": 2.21, "In99–O137": 2.27}, "broken_bonds_angstrom": {"As96–In99": 3.46}}, {"eV_higher": 0.19, "net_spin_moment_mu_B": 0, "new_bonds_angstrom": {"In67–F263": 2.39, "Ga84–F263": 1.94, "In99–O137": 2.24}, "broken_bonds_angstrom": {"As96–In99": 3.51}}]}, "charge +1": {"r²SCAN": [{"eV_higher": 0.19, "net_spin_moment_mu_B": 1, "new_bonds_angstrom": {"In67–F263": 2.17, "In83–F263": 2.19}}]}, "charge 0": {"r²SCAN": [{"eV_higher": 0.34, "net_spin_moment_mu_B": 0, "new_bonds_angstrom": {"In67–Ga84": 2.84, "In67–F263": 2.21, "In83–F263": 2.17, "In99–O137": 2.19, "Al143–O184": 1.83}, "broken_bonds_angstrom": {"As96–In99": 3.77, "In99–O184": 3.22, "O112–Al143": 2.75}}, {"eV_higher": 0.47, "net_spin_moment_mu_B": 0, "new_bonds_angstrom": {"In67–F263": 2.17, "In83–F263": 2.19, "In99–O137": 2.21, "Al143–O184": 1.84}, "broken_bonds_angstrom": {"Ga84–As89": 2.84, "As96–In99": 3.73, "In99–O184": 3.24, "O112–Al143": 2.69}}]}}, "run_times": ["r²SCAN relaxation in our DFT code, 83 runs (261 to 263 atoms): 162 to 3,551 s each on 16 vCPUs (AMD EPYC, AMD EPYC 9755, AMD EPYC 9R45, Intel Xeon, Intel Xeon 6975P-C).", "search of the defect's forms with the learned potential PET-MAD, 6 runs (261 to 263 atoms): 243 to 327 s each on 16 vCPUs (AMD EPYC, Intel Xeon).", "r²SCAN single point with a search for lower states in our DFT code, 12 runs (261 to 263 atoms): 114 to 510 s each on 32 vCPUs (AMD EPYC, AMD EPYC 9755, Intel Xeon).", "r²SCAN rough single points on the proposed forms in our DFT code, 12 runs (261 to 263 atoms): 97 to 401 s each on 16 vCPUs (AMD EPYC, AMD EPYC 9755, Intel Xeon, Intel Xeon 6975P-C).", "relaxations with a learned potential, and not DFT, 25 runs (261 to 263 atoms): 6 to 18 s each on one shared H100.", "HSE06 relaxation in our DFT code, 17 runs (261 to 263 atoms): 248 to 1,073 s each on 32 vCPUs (AMD EPYC, AMD EPYC 9755, Intel Xeon).", "HSE06 single point with a search for lower states in our DFT code (262 atoms): 55 s on one H200.", "HSE06 single point with a search for lower states in our DFT code, 11 runs (261 to 263 atoms): 55 to 69 s each on one H100.", "HISS single point with a search for lower states in our DFT code, 11 runs (261 to 262 atoms): 69 to 85 s each on one H100.", "TASK single point with a search for lower states in our DFT code, 10 runs (261 to 262 atoms): 16 to 22 s each on one H100.", "TASK single point with a search for lower states in our DFT code (262 atoms): 143 s on 32 vCPUs (AMD EPYC).", "r²SCAN relaxation in our DFT code, 21 runs (262 atoms): 14 to 30 s each on one H100.", "r²SCAN single point with a search for lower states in our DFT code, 3 runs (262 atoms): 16 to 19 s each on one H100.", "HSE06 relaxation in our DFT code, 6 runs (262 to 263 atoms): 22 to 82 s each on one H100.", "HSE06 single point with a search for lower states in our DFT code, 2 runs (263 atoms): 1,839 to 1,918 s each on 60 vCPUs (Intel Xeon)."]}